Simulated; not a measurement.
{"film": "amorphous In–Ga–Zn oxide (In:Ga:Zn = 3:1:1)", "defect": "one or two trapped holes", "series": "Trapped holes in amorphous In–Ga–Zn oxide (In:Ga:Zn = 3:1:1), from site to site", "method": "Plane-wave PAW DFT in our DFT code, at the one k-point (¼, ¼, ¼) and at the film's own fixed lattice. r²SCAN found the structures, with the middle of a smooth cutoff at 330 eV in the searches and then at 540 eV. HSE06, DD-PBE0 and HISS are single points at those structures, at 510 eV. DD-PBE0 has 1/ε∞ = 0.26 of exact exchange, by the film's calculated ε∞, and HISS is a double range-separated hybrid. An even number of electrons was relaxed without spin, and then tested for a lower magnetic state in r²SCAN, but not in the hybrids. \"HSE06, relaxed\" is no single point, but has each structure converged again in HSE06. At each charge DFT relaxed starting structures about the site. Where a first round of those gave a form of the wanted sort, with an even number of electrons, a learned potential proposed more. The lowest form of that sort was taken, which needn't be the lowest in the cell. Where hops were searched, it then settled, step by step, into any lower minimum that it reaches with its charge kept, either over less than 0.2 eV or, if that minimum is no hop away, by a way no higher than its lowest hop. The film wasn't annealed about it. No atom comes or goes, and charge 0 is the perfect film. At +2 two O are bonded, as a peroxide. The first starts lay within about 3.5 Å of the chosen O, and were followed wherever they relaxed to. At +1 one hole is trapped, within 4.2 Å of the chosen O, and may lie on other atoms. A single hole counts as trapped if two atoms have at least 0.45 of its spin in r²SCAN, by Hirshfeld's moments. r²SCAN tends to spread a hole, and to distort the film too little about it. It may find none where a hybrid would, and the hybrids' single points may bind one too weakly. That, or a missed form, would make the correlation energy U too low. So a hole was also relaxed in HSE06 directly, with the metals pushed back from one O near the defect, and the spin set there. It began from r²SCAN's lowest minimum, or from the form with no hole, and r²SCAN's starts may include its result. In \"HSE06, relaxed\", levels and comparisons between sites take the lower of the two forms, unless that hole went over 4.2 Å away. Where it's over 0.1 eV the lower, those comparisons leave out the other methods' values that involve this charge, as a film's means always do. They leave out those values in every method where HSE06's hole didn't stay at the defect, and r²SCAN's lies over 0.2 eV above one that spread or went elsewhere. A formation energy has the Fermi level at the same method's conduction edge and has Kumagai and Oba's correction for a charge's images. A level (q/q′) is the Fermi level at which those charges' lowest forms tie. Unless they say otherwise, levels are counted from the same method's conduction edge in the perfect cell, with its atoms at rest, so a positive one is in the band. The valence edge is that cell's highest filled level, and a level under it means that the holes would rather be in the band. Two charges' forms may lie at different places, and what is calculated from both then includes the energy of that move. The edges are from a 2×2×2 mesh through Γ. Electrons that spread over more than a quarter of the atoms are the band's, and give no value. Atoms' charges and spins, lengths and harmonic wavenumbers are r²SCAN's, the last with all but the defect's own atoms held. A free energy adds the ideal gases, those atoms' modes and an O₂'s spin states, less the chosen O's three modes for each O of the film that those atoms include or replace, and no other change in the film's vibrations or edges. To see whether the glass itself had relaxed, each of r²SCAN's forms was undone and relaxed, which can miss a gain. A form one hop away wasn't, and may include one. It's the end of a hop that was recorded, and others may end lower. In, Ga and Zn count as bonded to O, F or N within 2.65, 2.35 and 2.5 Å, and to Cl within 0.35 more. Two anions are bonded within 2.1 Å, or 2.3 with Cl. A metal's count of O leaves out an added O₂. Its bond to O is broken or made if it passes that length by 0.15 Å on both sides. Coordinates are in Å from the middle of the defect's anions, or from the O that has most of a lone hole, as are a form's distances to the chosen site and to other forms. The film's change leaves out any atom that is added or taken out, with its bonds.", "film's_making": "The film is modelled by 8 cubic, periodic and stoichiometric cells of 168 atoms, with no surface and no hydrogen of their own. A learned potential cooled each from a melt, at 10 K/ps from 1,900 to 700 K, at no pressure. r²SCAN relaxed the cells to zero pressure, though a cube keeps a shear stress of about 1 GPa, and aged them: it put a vacancy (neutral, and +2) or a proton at each O, or a hydride beside each metal atom, relaxed, undid that and relaxed again, and kept any form that was over 0.04 eV lower with no O–O or metal–metal bond. A wider search can still find lower ones. A sputtered or ALD film isn't made so, and its structure may differ.", "known_errors": "At 30 sites of ten such defects in three compositions, r²SCAN's search was repeated with up to twice the starts and other random shakes. Of their 55 forms, 51 kept their energy within 0.05 eV. The other four differed by 0.3 to 0.5 eV (20 to 35% of r²SCAN's mean gap), two each way, so a search can miss a lower form. In cells four times as large, relaxed again in r²SCAN at the lower cutoff and with no new search, 55 formation energies moved by 0.13 eV, and 39 levels by 0.12 (root mean squares; both about 9% of that gap). Those of charged added O, of two holes and of two trapped electrons moved by up to 0.5. One lone hole spread further there. At the same structures, 16 r²SCAN levels differed in VASP by 0.04 eV, and 47 formation energies by 0.08 (root mean squares; 3 and 6% of that gap). From each method's conduction edge, 27 two-electron levels of added O, and of N, F or Cl in an O's place, lay on average 0.60 eV higher in r²SCAN than in the RPA with G₀W₀'s edge, and 0.42 higher in HSE06 (20 and 14% of G₀W₀'s gap). DD-PBE0's and HISS's differed from the RPA's by 2 and 4% of it (root mean squares).", "lab_check": "No energy or level of this defect in an amorphous film was compared with a measurement, so those and their trends with composition are unchecked. We found no sound measured energy of a peroxide of In, Ga or Zn. In crystals, the enthalpies of making Li₂O₂, SrO₂ and BaO₂ from their metals' oxides and O₂ were compared with measured ones, at 298 K and with r²SCAN's harmonic modes. HSE06's were too high by 0.29 eV for each added O (a root mean square; 49% of their size), which misses our bar of 0.2 eV, DD-PBE0's by 49%, HISS's by 41% and r²SCAN's by 27%. HSE06's changes between metals were off by 17% of the measured changes, within our bar of 50%. In crystalline β-Ga₂O₃ a spin resonance is put down to a hole that traps itself on one O, though that is disputed. r²SCAN's search found none there, which is a miss. HSE06's direct relaxation was added after that, and so doesn't count, but traps one, with its level 0.14 eV (3% of the gap) over the valence edge. HSE06's gap of amorphous InGaZnO₄ is 21% under measured ones, and DD-PBE0's and HISS's are 8 to 9% over.", "cell": {"atoms": "In42 Ga14 Zn14 O98", "side_Å": 13.01, "film's_density_g/cm³": 6.27}, "site": "cell 1, site 145, an O that was chosen for having the largest share of its cell's highest filled level in r²SCAN", "that_O_in_the_perfect_film": {"its_metals_(and_how_many_O_each_has)": "Ga at 1.83 Å (5 O), Zn at 2.03 Å (4 O), In at 2.10 Å (6 O)", "Bader_charge_e": -1.28, "electron's_potential_energy_over_the_mean_at_O_eV": 0.5, "atoms_within_3.5_Å_of_it_xyz": "O 0.00 0.00 0.00; Ga 1.33 1.10 0.59; Zn -0.01 -1.24 1.61; In -2.03 0.54 0.09; O 1.22 0.10 2.37; O -1.81 -0.52 2.05; O -1.86 0.86 -2.03; O 1.19 2.31 -1.33; O 3.03 0.66 -0.14; O -1.36 -2.82 -0.92; Ga 0.31 -2.77 -1.79; O 1.90 -2.61 -0.74; O 1.26 2.58 1.69; O -2.13 2.15 1.49; Zn 3.19 -1.25 -0.05; O 0.20 -1.44 -3.11"}, "cell's_gap_eV": {"r²SCAN": 1.2, "HSE06": 2.21, "DD-PBE0": 3.0, "HISS": 3.12, "HSE06, relaxed": 2.32}, "calculated_static_permittivity_in_the_correction": 13.9, "charges": [{"charge": "+2", "starting_structures": "49, of which 6 shared their charge with a band, or had no bond to hold it", "it_is": "a peroxide ion", "bonds": ["O–O at 1.490 Å"], "its_anions": [{"atom": "O", "its_metals_(and_how_many_O_each_has)": "In at 2.20 Å (5 O), In at 2.34 Å (6 O)", "Bader_charge_e": -0.68}, {"atom": "O", "its_metals_(and_how_many_O_each_has)": "Ga at 1.87 Å (4 O), In at 2.35 Å (6 O)", "Bader_charge_e": -0.73}], "from_the_chosen_site_Å": 1.61, "film's_change": {"furthest_move": "O by 0.95 Å", "move_over_0.5_Å": "3 O and 1 Zn", "bonds_broken": "1 Ga–O and 1 Zn–O", "bonds_made": "1 Ga–O and 1 Zn–O"}, "atoms_within_3.5_Å_xyz": "O 0.29 0.35 -0.59; O -0.29 -0.35 0.59; Ga 1.01 -0.28 1.94; In -1.44 1.50 -1.33; O -2.47 -0.37 -1.09; O 2.53 -0.52 0.91; In 2.57 0.27 -1.10; In -2.59 -0.61 0.99; O -0.86 2.83 0.28; O 0.84 1.28 2.90; Ga 0.97 3.10 -0.57; O -0.34 -2.58 -2.15", "its_own_atoms'_wavenumbers_cm⁻¹": [856, 594, 447, 249, 191, 164], "formation_energy_eV": {"r²SCAN": 2.68, "HSE06": 3.03, "DD-PBE0": 3.73, "HISS": 3.94, "HSE06, relaxed": 3.05}, "of_which_the_images'_correction_in_r²SCAN_eV": 0.42}, {"charge": "+1", "starting_structures": "11, of which 8 trapped their charge on other atoms", "atoms_with_at_least_0.1_of_the_hole's_spin": [{"atom": "O", "its_metals_(and_how_many_O_each_has)": "Zn at 1.95 Å (4 O), In at 2.15 Å (6 O), In at 2.18 Å (7 O)", "Bader_charge_e": -1.1, "spin": 0.36}, {"atom": "O", "its_metals_(and_how_many_O_each_has)": "In at 2.10 Å (7 O), In at 2.11 Å (6 O), In at 2.21 Å (5 O)", "Bader_charge_e": -1.07, "spin": 0.36, "from_the_first_Å": 2.51}, {"atom": "O", "its_metals_(and_how_many_O_each_has)": "Ga at 1.82 Å (4 O), Zn at 1.99 Å (4 O), In at 2.15 Å (6 O)", "Bader_charge_e": -1.24, "spin": 0.1, "from_the_first_Å": 2.76}], "from_the_chosen_site_Å": 2.97, "film's_change": {"furthest_move": "Ga by 0.40 Å", "bonds_broken": "1 Ga–O"}, "atoms_within_3.5_Å_xyz": "O 0.00 0.00 0.00; Zn -1.10 -1.24 -1.02; In 1.72 -1.09 0.67; In -0.15 1.74 1.31; O 1.37 0.49 2.04; O 0.12 2.49 -1.06; O -1.05 0.02 -2.55; Ga 0.21 1.32 -2.47; O -1.80 0.39 2.29; O -2.93 -0.55 -0.67; O 2.14 -1.99 -1.07; O 0.43 -2.57 1.79; In -3.10 1.03 0.66; O -0.78 -3.11 -0.90; O 3.43 0.40 -0.19; In -1.24 -1.57 2.84", "formation_energy_eV": {"r²SCAN": 1.12, "HSE06": 1.59, "DD-PBE0": 1.96, "HISS": 2.14, "HSE06, relaxed": 1.59}, "of_which_the_images'_correction_in_r²SCAN_eV": 0.09, "the_hole_as_it_relaxed_in_HSE06_directly,_with_that_method's_lengths_and_spins": {"atoms_with_at_least_0.1_of_the_hole's_spin": [{"atom": "O", "its_metals_(and_how_many_O_each_has)": "Zn at 2.00 Å (4 O), In at 2.16 Å (6 O), In at 2.17 Å (7 O)", "spin": 0.49}, {"atom": "O", "its_metals_(and_how_many_O_each_has)": "In at 2.09 Å (7 O), In at 2.10 Å (6 O), In at 2.23 Å (5 O)", "spin": 0.4, "from_the_first_Å": 2.42}], "from_the_chosen_site_Å": 3.01, "from_the_other_charges'_forms_Å": {"+2": 3.9}, "film's_change": {"furthest_move": "Ga by 0.44 Å", "bonds_broken": "1 Ga–O"}, "formation_energy_eV": {"HSE06, relaxed": 1.59}}}], "between_the_charges'_forms_in_r²SCAN_Å": {"+2 and +1": 3.9}, "levels_from_the_conduction_edge_eV": {"(+2/0)": {"r²SCAN": -1.34, "HSE06": -1.52, "DD-PBE0": -1.86, "HISS": -1.97, "HSE06, relaxed": -1.53}, "(+2/+1)": {"r²SCAN": -1.56, "HSE06": -1.44, "DD-PBE0": -1.77, "HISS": -1.8, "HSE06, relaxed": -1.46}, "(+1/0)": {"r²SCAN": -1.12, "HSE06": -1.59, "DD-PBE0": -1.96, "HISS": -2.14, "HSE06, relaxed": -1.59}}, "those_levels_over_the_valence_edge_eV": {"(+2/0)": {"r²SCAN": -0.15, "HSE06": 0.7, "DD-PBE0": 1.14, "HISS": 1.15, "HSE06, relaxed": 0.79}, "(+2/+1)": {"r²SCAN": -0.37, "HSE06": 0.77, "DD-PBE0": 1.23, "HISS": 1.32, "HSE06, relaxed": 0.86}, "(+1/0)": {"r²SCAN": 0.08, "HSE06": 0.62, "DD-PBE0": 1.04, "HISS": 0.97, "HSE06, relaxed": 0.72}}, "correlation_energy_U,_the_second_electron's_level_less_the_first's_eV": {"r²SCAN": 0.44, "HSE06": -0.15, "DD-PBE0": -0.19, "HISS": -0.34, "HSE06, relaxed": -0.13}, "notes": ["In r²SCAN the level (+2/0) is under the valence edge, so that charge's holes would rather be in the band.", "In r²SCAN the level (+2/+1) is under the valence edge, so that charge's holes would rather be in the band."], "note_on_the_runs": "A run of rough relaxations has up to four, with the time of all and the steps of the longest.", "run_times": ["rough r²SCAN relaxations of a search, in our DFT code, 32 runs (168 atoms): 126 to 2,467 s each on 4 vCPUs (AMD EPYC, Intel Xeon).", "relaxations with a learned potential, and not DFT (168 atoms): 4 s on one shared H100.", "r²SCAN relaxation and single point, in our DFT code, 2 runs (168 atoms): 659 to 755 s each on 8 vCPUs (AMD EPYC, Intel Xeon).", "single points in HSE06, DD-PBE0, HISS, with the search for lower states, in our DFT code, 2 runs (168 atoms): 57 to 123 s each on one H100.", "HSE06 relaxation and single point, in our DFT code, 3 runs (168 atoms): 26 to 99 s each on one H100.", "r²SCAN force constants by finite differences, in our DFT code, 2 runs (168 atoms): 250 to 1,032 s each on 8 vCPUs (AMD EPYC, Intel Xeon).", "r²SCAN relaxation and single point, in our DFT code (168 atoms): 18 s on one H200.", "rough r²SCAN relaxations of a search, in our DFT code (168 atoms): 60 s on 8 vCPUs (AMD EPYC).", "single points in HSE06, DD-PBE0, HISS, with the search for lower states, in our DFT code (168 atoms): 39 s on one H200.", "HSE06 relaxation and single point, in our DFT code (168 atoms): 21 s on one H200.", "single points in r²SCAN, HSE06, DD-PBE0, HISS, with the search for lower states, in our DFT code (168 atoms): 128 s on one H200.", "single points in HSE06, with the search for lower states, in our DFT code (168 atoms): 41 s on one H200."]}